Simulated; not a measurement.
{"step": "SiH2I2* → SiH2I* + I*", "covered_by": "Ni*, 24 in the cell, or 22.9 a nm²", "face": "δ-Ni₂Si(100)", "about": "Part of a network of reactions for the thermal atomic layer deposition of Ni2Si on itself. The slab was cut from the crystal at rev-vdW-DF2's lattice (a = 5.016, b = 3.715, c = 7.040 Å), and is 6.9 Å thick, with its lowest 44% of atoms held and Ni outermost. In rev-vdW-DF2 it had the lowest surface energy, by only 1 to 3%, of 57 endings of 9 low-index faces that aren't polar, each in its smallest cell, at chemical potentials midway between those of the film's equilibria with its two neighbouring solids. In rev-vdW-DF2's tests of this slab with Cl, CO and an adatom, a finer k-mesh than the energies' moved an energy of adsorption by up to 0.007 eV (0.5%), a wider cell (where the site was the same) by 0.009 eV (0.7%), and more held layers by 0.07 eV (5.0%), where the percentages are of those energies' mean size. The film is taken to be this form of the crystal, though it may grow in another, or be amorphous.", "method": "Plane-wave PAW DFT in our DFT code. rev-vdW-DF2 made the structures and vibrations, from starts that learned potentials proposed, and r²SCAN+rVV10, optB88-vdW and RPBE are single points on those structures. optB88-vdW is close kin to rev-vdW-DF2, so their agreement shows little. RPBE has no dispersion, so it binds large fragments too weakly, to the slab and to each other. A star marks what is adsorbed. Energies are electronic, with no zero-point energy unless they say so. PET-MAD ran with D3 dispersion. The slab is Ni48Si24, with its lowest 32 atoms held, in a cell of 1.05 nm² by 25 Å, with a dipole correction. Its k-mesh is 2×2 shifted for structures and 3×3 for energies, which are extrapolated from a Gaussian smearing of 0.2 eV. Each energy had a search for lower electronic states. rev-vdW-DF2's also tested for a magnet, and the other methods have spin only where it found one. In a bond or a structure the slab's atoms are marked (s) and the layer's (l), and z is from the slab's highest atom under the layer alone. Atoms count as bonded within 1.22 times the sum of their covalent radii plus 0.1 Å, and hollows of different stacking aren't told apart. Wavenumbers are with the slab held still, so by the reduced mass the stretch of a bond to one of its atoms is too low, by up to about half where that atom is much the lighter. The layer is held still too, so the stretch of a heavy atom's bond to one of its light atoms can be several times too low. The layer serves as the surface. Its atoms stay near their places in the lowest arrangement found in which all touch the slab, and none of the slab's moves by over about 1.8 Å. Each energy is taken against that layer alone. Whatever the equation names is added to the whole layer. Whether such a layer would form, or last at a process's temperature, isn't tested here. Each reactant and product is at its lowest found, in a cell of its own with the whole layer. But SiH2I2* was sought by landing the free molecule, so a lower form may lie behind a barrier. A path may pass through such a form, and the values still count from the given one.", "the_layer_alone_in_rev-vdW-DF2": {"copies_by_their_bonds": {"Ni to 1 Ni": 8, "Ni to 3 Ni and 2 Si": 4, "Ni to 3 Ni": 4, "Ni to 1 Ni and 1 Si": 4, "Ni to 4 Ni and 1 Si": 4}, "contacts_of_bonding_length_between_copies": {"Ni–Ni": 72}}, "search": "The learned potential PET-MAD began 18 scans and 40 guesses with the bonds half made, and refined the lowest. DFT tried 1 of its lowest paths, and a lower one may exist. Moves between sites are taken to be faster than the step.", "known_errors": ["Against 15 barriers of small molecules on Ru, Rh, Ir and NiAl, derived from measurements (three are those of functionals that match molecular beams, one of them RPBE), the mean absolute error was 0.41 eV (46% of the mean size) in rev-vdW-DF2, 0.50 (55%) in r²SCAN+rVV10, 0.35 (39%) in optB88-vdW and 0.16 (18%) in RPBE. On average rev-vdW-DF2 put the 7 from the gas 0.56 eV (77%) too low, the 5 splittings on the surface 0.29 eV (31%) too low and the 3 recombinations 0.28 eV (22%) too high. In rev-vdW-DF2, 29 differences between them of over 0.2 eV (0.87 on average) were 58% off, and 86% had the right sign. So rev-vdW-DF2 missed our pass mark (0.2 eV and 25%, with differences under 50% off and 85% right in sign). RPBE met it. Trends between faces are barely tested. No measured case had a halogen, a precursor or a large ligand, or was on Mo or a silicide.", "That check is of clean faces. Among spectators only two values were checked, water's binding among O on Ru and CO's barrier to burning among O on Rh (with 0.44 of a layer, against the measured 0.5), and the mean absolute error was 0.18 eV (20% of the mean size) in rev-vdW-DF2, 0.33 (37%) in r²SCAN+rVV10, 0.18 (21%) in optB88-vdW and 0.27 (30%) in RPBE. These are too few for a pass.", "A lower arrangement may exist. A fragment that is no step's reactant has seldom had such a start.", "Of 161 random states and tops on covered faces, a search twice as long from another seed found one lower by over 0.1 eV for 29 (18%), by 1.12 eV at most, and only a higher one for 25. It found one for 1 of the 2 that had none.", "In 14 random cases with no spin in the narrower cells, VASP's r²SCAN+rVV10 gave the saddles' heights over their two ends within 0.008 eV of this program's on average (1.0% of their mean size), and 0.04 eV at worst."], "outcome": "The top is a saddle that was converged on DFT's forces, with a negative curvature along its mode. DFT relaxations from its two sides gave the structures before and after it. Those could stop at 0.05 eV/Å, so either may be a shelf and no true minimum. The saddle's mode hardly changes the reacting Si–I distance, so it's mainly another motion, such as a turn, a slide or an approach to the slab.", "top_above_the_reactants_eV": {"covered": {"rev-vdW-DF2": 0.05, "r²SCAN+rVV10": 0.11, "optB88-vdW": 0.07, "RPBE": 0.13, "range": "0.08 eV, of values near zero (0.06 eV without RPBE)"}, "clean": {"rev-vdW-DF2": 0.3, "r²SCAN+rVV10": 0.34, "optB88-vdW": 0.27, "RPBE": 0.26}}, "top_above_the_free_molecule_eV": {"covered": {"rev-vdW-DF2": -1.55, "r²SCAN+rVV10": -1.53, "optB88-vdW": -1.53, "RPBE": -0.15, "range": "1.40 eV, 118% of their mean size (0.02 eV without RPBE)", "signs": "agree"}, "clean": {"rev-vdW-DF2": -2.34, "r²SCAN+rVV10": -2.51, "optB88-vdW": -2.25, "RPBE": -1.08}}, "top_above_the_products_eV": {"covered": {"rev-vdW-DF2": 2.58, "r²SCAN+rVV10": 2.85, "optB88-vdW": 2.47, "RPBE": 2.44, "range": "0.41 eV, 16% of their mean size (0.38 eV without RPBE)"}}, "reaction_energy_eV": {"covered": {"rev-vdW-DF2": -2.53, "r²SCAN+rVV10": -2.74, "optB88-vdW": -2.4, "RPBE": -2.31, "range": "0.43 eV, 17% of their mean size (0.34 eV without RPBE)", "signs": "agree"}}, "rise_of_the_top_from_the_clean_face_eV": {"rev-vdW-DF2": 0.79, "r²SCAN+rVV10": 0.98, "optB88-vdW": 0.72, "RPBE": 0.93, "range": "0.26 eV, 30% of their mean size (0.26 eV without RPBE)", "signs": "agree"}, "rates": {"about": "By transition-state theory, at kT/h over the highest in free energy of the top and the two sides, with no tunnelling, diffusion or count of equivalent paths. Where two fragments meet, a constant is per site, and is to be multiplied by both coverages. The adsorbate's atoms vibrate harmonically on a rigid slab, with imaginary modes and those under 50 cm⁻¹ raised to that, which understates the entropy of what is loosely bound. They leave out the layer's own vibrations and the entropy of its arrangements.", "°C": [200, 300, 400], "forward": {"rev-vdW-DF2_zero_point_change_to_the_top_eV": -0.05, "rev-vdW-DF2_prefactor_over_the_top_at_300_°C_per_s": "2.5e+12", "log10_rate_constant_per_s": {"rev-vdW-DF2": [12.3, 12.4, 12.4], "r²SCAN+rVV10": [11.6, 11.8, 11.9], "optB88-vdW": [12.1, 12.2, 12.2], "RPBE": [11.5, 11.7, 11.8], "range": [0.8, 0.7, 0.6], "range_without_RPBE": [0.7, 0.6, 0.5]}}, "backward": {"rev-vdW-DF2_zero_point_change_to_the_top_eV": -0.04, "rev-vdW-DF2_prefactor_over_the_top_at_300_°C_per_s": "8.9e+12", "log10_rate_constant_per_s": {"rev-vdW-DF2": [-14.2, -9.5, -6.1], "r²SCAN+rVV10": [-17.1, -11.8, -8.1], "optB88-vdW": [-13.0, -8.5, -5.2], "RPBE": [-12.7, -8.2, -5.0], "range": [4.4, 3.6, 3.1], "range_without_RPBE": [4.1, 3.3, 2.9]}}, "from_the_gas": {"about": "Of an ideal gas that is trapped at every collision, and then either leaves or takes this step, on 15 sites a nm².", "collisions_per_site_and_s_at_10_Pa": [4800.0, 4400.0, 4000.0], "log10_chance_per_collision": {"rev-vdW-DF2": [0.0, 0.0, 0.0], "r²SCAN+rVV10": [0.0, 0.0, 0.0], "optB88-vdW": [0.0, 0.0, 0.0], "RPBE": [-2.7, -2.9, -3.0], "range": [2.7, 2.9, 3.0], "range_without_RPBE": [0.0, 0.0, 0.0]}}}, "in_rev-vdW-DF2": {"apart": {"SiH2I2*": "I to 2 Ni (×2)", "I*": "I to 5 Ni", "SiH2I*": "Si to 2 Ni; H to 1 Ni; I to 2 Ni"}, "along_the_path": {"before": {"eV_against_the_top_on_the_structures_mesh": -0.05, "parting_Si2–I5_Å": 2.54, "bonded": "I to 2 Ni (×2)"}, "top": {"eV_against_the_top_on_the_structures_mesh": 0.0, "parting_Si2–I5_Å": 2.57, "bonded": "I to 2 Ni (×2)"}, "after": {"eV_against_the_top_on_the_structures_mesh": -4.04, "parting_Si2–I5_Å": 4.3, "bonded": "I to 5 Ni; Si to 7 Ni; H to 3 Ni; I to 4 Ni"}}, "at_the_top": {"bonds_to_the_slab_Å": {"I1–Ni(l)": [2.53, 2.72], "I5–Ni(l)": [2.55, 2.62]}, "own_bonds_Å": {"I1–Si2": 2.55, "Si2–H3": 1.52, "Si2–H4": 1.5, "Si2–I5": 2.57}, "bader_charge_e": 0.12, "bader_charges_e": {"I1": -0.28, "Si2": 1.85, "H3": -0.57, "H4": -0.62, "I5": -0.25}, "work_function_eV": {"the_layer_alone": 4.95, "with_it": 4.16}, "moment_of_the_cell_μB": {"the_layer_alone": 10.81, "with_it": 9.45}, "wavenumbers_cm-1": "81i 19 32 37 67 89 94 228 272 312 429 594 763 1814 2079", "structure_Å": "I1 0.00 0.00 4.40; Si2 2.54 -0.14 4.59; H3 3.22 0.79 3.59; H4 2.82 0.20 6.03; I5 3.28 -2.59 4.35; Ni(l) 1.07 0.38 1.94; Ni(l) -0.57 -1.35 2.34; Ni(l) 3.77 -2.14 1.89; Ni(l) 2.12 -3.86 2.37"}}, "notes": ["SiH2I2* is bound differently on the clean face (I to 1 Ni; Si to 2 Ni; H to 1 Ni; I to 2 Ni), so the two faces' values are of unlike states.", "SiH2I2* is taken as it lands from the gas, with no full bond from its Si to the slab. A form with one may be much lower, and may be the one in which it lands on another face.", "Past the top further bonds part, to give SiH* + H* + 2 I*, so the path doesn't end at the equation's products.", "The two faces' tops are bound in unlike ways, so their difference includes a change of path."], "doubts": ["Some of these results are doubtful; see the notes after them."], "notes_on_the_results": {"doubts": ["SiH2I2* has a moment in r²SCAN+rVV10 that differs from rev-vdW-DF2's by over 2 μB, so that energy may include the slab's own magnetism.", "On PET-MAD 109 of 112 starts of SiH2I2* broke up, so it may split as it lands. Its state is only the lowest that stayed whole.", "In rev-vdW-DF2 2 of 5 starts of SiH2I2* on the clean face didn't stay as they were. The lowest of those became SiHI2* + H*, 0.02 eV below the given state, which may be short-lived.", "On PET-MAD 56 of 112 starts of SiH2I2* on the clean face broke up, so it may split as it lands. Its state is only the lowest that stayed whole.", "I* has a moment in r²SCAN+rVV10 that differs from rev-vdW-DF2's by over 2 μB, so that energy may include the slab's own magnetism.", "SiH2I* has a moment in r²SCAN+rVV10 that differs from rev-vdW-DF2's by over 2 μB, so that energy may include the slab's own magnetism.", "In rev-vdW-DF2 2 of 3 starts of SiH2I* didn't stay as they were. The lowest of those became SiH2* + I*, 0.69 eV below the given state, which may be short-lived.", "The top has a moment in r²SCAN+rVV10 that differs from rev-vdW-DF2's by over 2 μB, so that energy may include the slab's own magnetism.", "The layer alone has a moment in r²SCAN+rVV10 that differs from rev-vdW-DF2's by over 2 μB, so that energy may include the slab's own magnetism."]}, "run_times": ["a search for a fragment's layers with the learned potential PET-MAD (97 atoms): 2,556 s on 16 vCPUs (AMD EPYC).", "anneals by molecular dynamics, and relaxations with a learned potential, and not DFT (96 atoms): 114 s on one shared H100.", "relaxations with a learned potential, and not DFT (96 atoms): 1 s on one shared H100.", "rev-vdW-DF2 relaxation of a slab in our DFT code, 4 runs (96 atoms): 242 to 462 s each on 16 vCPUs (AMD EPYC).", "rev-vdW-DF2 single point on a slab in our DFT code, with a search for lower electronic states, 3 runs (96 atoms): 377 to 910 s each on 16 vCPUs (AMD EPYC, Intel Xeon).", "a search for a fragment's poses with the learned potential PET-MAD (101 atoms): 1,587 s on 16 vCPUs (Intel Xeon).", "a search for a step's saddles with the learned potential PET-MAD (101 atoms): 2,152 s on 16 vCPUs (Intel Xeon).", "rev-vdW-DF2 search for a saddle and its ends in our DFT code, with the learned potential PET-MAD choosing the steps (101 atoms): 2,399 s on 16 vCPUs (Intel Xeon).", "r²SCAN+rVV10 single point on a slab in our DFT code, with a search for lower electronic states (96 atoms): 1,243 s on 16 vCPUs (Intel Xeon).", "optB88-vdW single point on a slab in our DFT code, with a search for lower electronic states (96 atoms): 943 s on 16 vCPUs (Intel Xeon).", "RPBE single point on a slab in our DFT code, with a search for lower electronic states (96 atoms): 274 s on 16 vCPUs (AMD EPYC).", "rev-vdW-DF2 single point on a slab in our DFT code, with a search for lower electronic states (101 atoms): 156 s on 32 vCPUs (AMD EPYC).", "r²SCAN+rVV10 single point on a slab in our DFT code, with a search for lower electronic states (101 atoms): 2,946 s on 32 vCPUs (Intel Xeon).", "optB88-vdW single point on a slab in our DFT code, with a search for lower electronic states (101 atoms): 152 s on 32 vCPUs (AMD EPYC).", "RPBE single point on a slab in our DFT code, with a search for lower electronic states (101 atoms): 130 s on 32 vCPUs (AMD EPYC).", "rev-vdW-DF2 force constants of an adsorbate by finite differences in our DFT code (101 atoms): 1,594 s on 16 vCPUs (Intel Xeon)."]}